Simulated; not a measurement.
{"formula": "PbAlCl5", "space_group": "C2/c", "property": "Bader charges", "method": {"name": "r²SCAN+rVV10, with Bader's analysis of the density", "program": "our DFT code", "known_error": "In our tests on over 100 crystals, our DFT code's and VASP's mean charges of an element differed by 0.01 e in the median, and by about 0.3 e at most, in perchlorates, where our DFT code's match a calculation with all the electrons."}, "notes": ["Sites are numbered by element in the order of the structure's list, and are given only where an element's atoms differ by 0.05 e or more.", "A Bader charge is not an oxidation state: in a salt it's usually smaller, and in an alloy it also counts how the atoms share the space.", "Our own script averages the atoms' charges, and gives any maximum of the density on a bond between two like atoms of a non-metal or metalloid to those atoms.", "The values leave out spin–orbit coupling.", "The remaining notes are on the crystal's structure and ground state.", "Without spin–orbit coupling, the gap in r²SCAN+rVV10 of a halide of Tl or Pb is typically about 10% too narrow.", "With spin–orbit coupling a gap in r²SCAN+rVV10 is usually too narrow, so it needn't be nearer the real one than the gap without."], "values": {"mean_charges_e": {"Pb": 1.38, "Al": 2.46, "Cl": -0.77}, "charges_of_unlike_sites_e": {"Cl1": -0.67, "Cl2": -0.8, "Cl3": -0.79}, "mean_basin_volumes_Å3": {"Pb": 24.8, "Al": 4.6, "Cl": 35.8}}, "structure": {"cell": {"a": 10.351, "b": 9.38, "c": 10.408, "beta": 118.64}, "sites": [["Pb", "4a", 0, 0, 0], ["Al", "4e", 0, 0.4284, 0.25], ["Cl", "4e", 0, 0.9035, 0.25], ["Cl", "8f", 0.0331, 0.304, 0.437], ["Cl", "8f", 0.1869, 0.4332, 0.8167]], "relaxed_in": "r²SCAN+rVV10", "starting_structure": "a calculated one from the Alexandria database"}, "ground_state": {"method": "r²SCAN+rVV10", "program": "our DFT code", "energy_above_hull_meV_per_atom": 89, "magnetic_order": "none"}, "notes_on_the_results": {"notes": ["The basins leave out 6% of the cell, where the density is under 0.001 electrons per bohr³."]}, "run_times": {"this_property": ["Our DFT code, r²SCAN+rVV10 single point with Bader charges (14 atoms, 96 k-points): 23 s on 16 vCPUs (Intel Xeon)."]}}